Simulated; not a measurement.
{"formula": "MgFe4Al8", "space_group": "I4/mmm", "property": "optical response and colour of a metal", "method": {"name": "r²SCAN", "program": "dft", "known_error": "In our tests on 21 metals, its reflectance near 633 nm missed the measured one by 4 percentage points in the median, but by 19 to 28 in copper, TiN and AuAl₂, and in an earlier test by 38 in VN."}, "notes": ["The spectrum is that of independent particles, without local fields or spin–orbit coupling. The free electrons' damping isn't calculated, but taken as 0.1 eV. The transitions between bands are smeared by 0.1 eV, and their lifetimes, which would smooth peaks and dips, are left out.", "A reflectance is a flat surface's at normal incidence, and the colour is that of its mirror reflection in daylight. They and ε are means over polarisations. The film is free-standing and has that mean ε, and the sunlight is AM1.5G. The sphere is far smaller than the wavelength, and a value for a range is a mean over photon energy.", "These are the figures of the magnetic order that is given, and can change much with that order. The plasma energy and colour can be far off if the moments are false.", "The lowest plasmon is taken as the first energy at which ε₁ rises through zero with an ε₂ under 2, or under 5 if that zero is sharp. The strongest peak of energy loss can lie far higher. Over 8 eV ε₁ often grazes zero, so the plasmon can be many eV wide, and another zero could have counted. Its energy hasn't been tested against measurement.", "The remaining notes are on the crystal's structure and ground state.", "r²SCAN puts the magnetic metals Cr, Fe and Co too low in energy beside many of their compounds, so one that has been made can seem unstable, most of all where that element is among its competing phases.", "r²SCAN can give a metal moments that are too large, or that the real one lacks, and can choose the wrong order."], "structure": {"cell": {"a": 8.606, "c": 5.028}, "sites": [["Mg", "2a", 0, 0, 0], ["Fe", "8f", 0.25, 0.25, 0.25], ["Al", "8i", 0.3333, 0, 0], ["Al", "8j", 0.2766, 0.5, 0]], "relaxed_in": "r²SCAN", "starting_structure": "a calculated one from the Alexandria database"}, "values": {"unscreened_plasma_energy_of_free_electrons_eV": 4.36, "least_unscreened_plasma_energy_over_polarisations_eV": 3.33, "polarisation_of_plasmon_and_onset": "across c", "lowest_plasmon_eV": 17.5, "interband_onset_eV": null, "reflectance_percent": {"450 nm": 49, "550 nm": 47, "633 nm": 50, "650 nm": 51}, "permittivity_at_633_nm": {"ε1": 0.0, "ε2": 15}, "interband_ε2": {"0.5 eV": 53, "0.75 eV": 40, "1 eV": 35, "1.25 eV": 28, "1.5 eV": 22, "2 eV": 14, "3 eV": 16, "5 eV": 12}, "plasmonic_quality_−ε1/ε2_at_633_nm": 0.0, "colour_CIELAB": {"L*": 75, "a*": 2, "b*": -1, "C*": 2}, "sunlight_absorbed_by_an_opaque_piece_percent": 43, "daylight_through_a_10_nm_film_percent": 29, "width_of_hyperbolic_range_eV": 0.0, "absorption_of_a_small_sphere_in_water_um2_per_um3": {"400 to 700 nm": 14, "700 to 1350 nm": 5.5}, "mean_interband_ε2_from_800_to_2500_nm": 34}, "ground_state": {"method": "r²SCAN", "program": "dft", "energy_above_hull_meV_per_atom": 15, "magnetic_order": "ferromagnetic"}, "notes_on_the_results": {"notes": ["The free electrons' plasma energy is 4.36 eV (4.8 across c and 3.3 along c). The plasmon is given for light polarised across c, where the crystal conducts best. That polarisation's ε₁ first rises through zero at 2.43 eV, but with an ε₂ of 15 that is too damped to count as a plasmon. The lowest zero that is sharp, or has little loss, is the plasmon at 17.50 eV.", "For light polarised across c, the ε₂ of the transitions between bands is already over 1 at 0.3 eV, the lowest energy that is looked at, so no onset is given. A clear window, in which it stays under 1 just above the plasmon, is looked for only where the plasmon lies under 5 eV.", "At 633 nm, by axis, ε is −3.5 + 16i across c and 7.1 + 13i along c. Depending on the polarisation, it reflects 55% across c and 41% along c, a contrast of 14 points.", "The absorption of a small sphere of it in water has no strong, clear peak between 0.5 and 5 eV, but rises to 45 μm² per μm³ by 5 eV. The sphere's plasmon needs ε₁ near −3.5 and a small ε₂.", "From 1.44 eV to 2.43 eV, ε₁ is negative for one polarisation and positive for another, and that is the widest of several such stretches. But to count as hyperbolic it has to be larger in size than ε₂ in both, and no such range is 0.05 eV wide. Within that stretch it comes nearest at 1.78 eV, where ε is −6.9 + 18i across c and 5.2 + 13i along c."]}, "run_times": {"this_property": ["r²SCAN single point with independent-particle optics (13 atoms, 640 k-points, 320-point k-mesh for the optics, 132 bands, k·p interpolation between the k-points, spin-polarised): 57 s on 16 vCPUs (AMD EPYC)."]}}